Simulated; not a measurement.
{"material": "Tl(0001) on B-ended ReB₂(0001) (rhenium diboride structure)", "family": "metal films on borides", "design": {"metal": "Tl(0001)", "substrate": "ReB2(0001):B"}, "interface": "Tl(0001) on B-ended ReB₂(0001) (rhenium diboride structure)", "metal_structure": "hcp", "model": "A clean film on a clean face, at 0 K. It is strained to a common cell with at least six of its atoms to a layer, and never to a smaller one or a multiple of that, even where the two lattices match, so it usually meets the face at many different sites. The work of adhesion is the work to part them, or twice the metal's surface energy if that is less. The contact angle follows from it by the Young–Dupré equation.", "method": "r²SCAN+rVV10 with PAW at 450 eV, in the DFT code. The learned potential PET-MAD searched for the face's reconstruction and the film's placing, and DFT relaxed the lowest that it found, with the ceramic's lower half held and the film's outer layers rigid. There is no dipole correction. Each material's crystal and surface energy, and an insulator's band edges, were calculated once beforehand, and aren't among this design's timed runs.", "check_against_measurements": {"summary": "The work of adhesion was compared with published wetting, mostly read at second hand (Samsonov 1973, Passerone 2006 and 2007, and others). Nearly all is of liquid drops, whose works were divided by 0.78, the median ratio of the liquids' measured tensions to the calculated surface energies. On 18 pairs, changes were 1.21 J/m² off, against 1.36 for predicting none. All 18 were calculated to wet fully, though 13 were measured at over 90°, perhaps on oxidised faces. Each value is then twice the metal's surface energy, whatever the substrate. With one disputed pair, Cu on TiB₂, the method is no better than predicting no change. The height is unchecked. Those pairs are all on TiB₂, ZrB₂ and HfB₂, so the other borides are unchecked, as are films of Sb, Bi and compounds.", "properties": {"work of adhesion": {"bar": "missed, with an error in a change of 1.21 J/m² where at most 0.45 was allowed, and 55% of signs right where 80% were needed", "least_change_taken_as_resolved": "1.3 J/m²"}}}, "warnings": ["This face's ending names its highest atoms, or an ionic crystal's highest cation, which needn't make up its whole outer plane."], "work_of_adhesion_J_per_m2": 0.94, "work_to_part_J_per_m2": 1.08, "work_to_part_before_sides_relax_J_per_m2": 1.13, "work_to_part_by_PET_MAD_J_per_m2": 0.73, "given_back_as_sides_relax_J_per_m2": {"film": 0.05, "ceramic": 0.0}, "contact_angle_degrees": 0, "metal_surface_energy_J_per_m2": 0.47, "ceramic_surface_energy_mean_of_both_faces_J_per_m2": 4.27, "first_layer_above_highest_ceramic_atom_angstrom": 2.65, "first_layer_to_nearest_ceramic_atom": {"Tl–Re": {"least_angstrom": 4.29, "mean_angstrom": 4.47, "film_atoms": 9, "film_atoms_near_the_least": 9, "near_means_within_angstrom": 0.35}, "Tl–B": {"least_angstrom": 2.73, "mean_angstrom": 2.8, "film_atoms": 9, "film_atoms_near_the_least": 9, "near_means_within_angstrom": 0.35}}, "in_the_top_angstrom_of_a_cell_of_the_bare_face": "2 B", "area_angstrom2": 94.5, "film_principal_strains": [-0.002, -0.002], "angle_as_laid_between_film_shortest_in_plane_bond_and_face_shortest_repeat_degrees": 13.9, "k_mesh": [3, 3, 1], "crystals": ["ReB₂ is indexed in P63/mmc, with a = 2.897 Å, c = 7.457 Å, as DFT relaxed it. It started from the Crystallography Open Database's entry 2310090, which PET-MAD relaxed first."], "structure_relaxed_by_PET_MAD": {"cell_angstrom": [[2.897, -10.036, 0.0], [10.14, -2.509, 0.0], [0.0, 0.0, 35.135]], "elements": ["Re", "Re", "Re", "Re", "Re", "Re", "Re", "Re", "Re", "Re", "Re", "Re", "Re", "B", "B", "B", "B", "B", "B", "B", "B", "B", "B", "B", "B", "B", "B", "B", "B", "B", "B", "B", "B", "B", "B", "B", "B", "B", "B", "Re", "Re", "Re", "Re", "Re", "Re", "Re", "Re", "Re", "Re", "Re", "Re", "Re", "B", "B", "B", "B", "B", "B", "B", "B", "B", "B", "B", "B", "B", "B", "B", "B", "B", "B", "B", "B", "B", "B", "B", "B", "B", "B", "Re", "Re", "Re", "Re", "Re", "Re", "Re", "Re", "Re", "Re", "Re", "Re", "Re", "B", "B", "B", "B", "B", "B", "B", "B", "B", "B", "B", "B", "B", "B", "B", "B", "B", "B", "B", "B", "B", "B", "B", "B", "B", "B", "Re", "Re", "Re", "Re", "Re", "Re", "Re", "Re", "Re", "Re", "Re", "Re", "Re", "B", "B", "B", "B", "B", "B", "B", "B", "B", "B", "B", "B", "B", "B", "B", "B", "B", "B", "B", "B", "B", "B", "B", "B", "B", "B", "Tl", "Tl", "Tl", "Tl", "Tl", "Tl", "Tl", "Tl", "Tl", "Tl", "Tl", "Tl", "Tl", "Tl", "Tl", "Tl", "Tl", "Tl", "Tl", "Tl", "Tl", "Tl", "Tl", "Tl", "Tl", "Tl", "Tl", "Tl", "Tl", "Tl", "Tl", "Tl", "Tl", "Tl", "Tl", "Tl"], "positions_angstrom": [[10.14, -9.2, 5.5], [7.243, -9.2, 5.5], [4.346, -9.2, 5.5], [8.692, -6.691, 5.5], [5.794, -6.691, 5.5], [2.897, -6.691, 5.5], [7.243, -4.182, 5.5], [4.346, -4.182, 5.5], [1.448, -4.182, 5.5], [5.794, -1.673, 5.5], [2.897, -1.673, 5.5], [10.14, -4.182, 5.5], [11.589, -11.709, 5.5], [8.692, -8.364, 6.897], [5.794, -8.364, 6.897], [2.897, -8.364, 6.897], [7.243, -5.854, 6.897], [4.346, -5.854, 6.897], [11.589, -8.364, 6.897], [5.794, -3.345, 6.897], [2.897, -3.345, 6.897], [10.14, -5.854, 6.897], [7.243, -10.873, 6.897], [1.449, -0.836, 6.897], [8.692, -3.345, 6.897], [10.14, -10.873, 6.897], [10.14, -9.2, 7.626], [7.243, -9.2, 7.626], [4.346, -9.2, 7.626], [8.692, -6.691, 7.626], [5.794, -6.691, 7.626], [2.897, -6.691, 7.626], [7.243, -4.182, 7.626], [4.346, -4.182, 7.626], [1.448, -4.182, 7.626], [5.794, -1.673, 7.626], [2.897, -1.673, 7.626], [10.14, -4.182, 7.626], [11.589, -11.709, 7.626], [8.692, -8.364, 9.138], [5.794, -8.364, 9.138], [2.897, -8.364, 9.138], [7.243, -5.854, 9.138], [4.346, -5.854, 9.138], [11.589, -8.364, 9.138], [5.794, -3.345, 9.138], [2.897, -3.345, 9.138], [10.14, -5.854, 9.138], [7.243, -10.873, 9.138], [1.449, -0.836, 9.138], [8.692, -3.345, 9.138], [10.14, -10.873, 9.138], [10.14, -9.2, 10.646], [7.243, -9.2, 10.646], [4.346, -9.2, 10.646], [8.692, -6.691, 10.646], [5.794, -6.691, 10.646], [2.897, -6.691, 10.646], [7.243, -4.182, 10.646], [4.346, -4.182, 10.646], [1.449, -4.182, 10.646], [5.794, -1.673, 10.646], [2.897, -1.673, 10.646], [10.14, -4.182, 10.646], [11.589, -11.709, 10.646], [8.692, -8.364, 11.371], [5.794, -8.364, 11.371], [2.897, -8.364, 11.371], [7.243, -5.854, 11.371], [4.346, -5.854, 11.371], [11.589, -8.364, 11.371], [5.794, -3.345, 11.371], [2.897, -3.345, 11.371], [10.14, -5.854, 11.371], [7.243, -10.873, 11.371], [1.449, -0.836, 11.371], [8.692, -3.345, 11.371], [10.14, -10.873, 11.371], [10.141, -9.201, 12.889], [7.244, -9.201, 12.889], [4.347, -9.2, 12.889], [8.693, -6.692, 12.889], [5.796, -6.692, 12.89], [2.898, -6.692, 12.889], [7.244, -4.183, 12.89], [4.347, -4.183, 12.89], [1.45, -4.183, 12.889], [5.795, -1.674, 12.889], [2.898, -1.673, 12.889], [10.141, -4.182, 12.889], [11.59, -11.71, 12.889], [8.691, -8.366, 14.389], [5.794, -8.365, 14.388], [2.896, -8.366, 14.389], [7.243, -5.857, 14.389], [4.345, -5.856, 14.388], [11.588, -8.366, 14.388], [5.793, -3.348, 14.389], [2.896, -3.347, 14.388], [10.14, -5.856, 14.388], [7.242, -10.874, 14.388], [1.447, -0.838, 14.388], [8.691, -3.348, 14.389], [10.139, -10.875, 14.388], [10.14, -9.204, 15.093], [7.242, -9.202, 15.093], [4.345, -9.202, 15.094], [8.693, -6.693, 15.094], [5.794, -6.693, 15.093], [2.897, -6.694, 15.093], [7.242, -4.185, 15.094], [4.345, -4.184, 15.094], [1.448, -4.184, 15.093], [5.793, -1.676, 15.093], [2.895, -1.674, 15.093], [10.14, -4.184, 15.094], [11.588, -11.712, 15.094], [8.693, -8.367, 16.6], [5.796, -8.364, 16.6], [2.895, -8.366, 16.599], [7.245, -5.858, 16.6], [4.346, -5.857, 16.601], [11.589, -8.368, 16.599], [5.792, -3.348, 16.6], [2.896, -3.347, 16.6], [10.142, -5.857, 16.599], [7.24, -10.873, 16.601], [1.447, -0.836, 16.598], [8.691, -3.349, 16.599], [10.137, -10.879, 16.599], [8.691, -10.041, 18.32], [5.793, -10.039, 18.318], [2.894, -10.039, 18.314], [7.244, -7.532, 18.328], [4.344, -7.532, 18.327], [11.586, -10.043, 18.326], [5.796, -5.024, 18.323], [2.897, -5.023, 18.326], [10.142, -7.53, 18.317], [4.345, -2.512, 18.324], [1.448, -2.511, 18.333], [8.693, -5.024, 18.319], [7.241, -2.515, 18.325], [7.245, -9.204, 18.268], [4.348, -9.202, 18.265], [11.586, -11.712, 18.268], [5.795, -6.697, 18.259], [2.897, -6.696, 18.256], [10.141, -9.205, 18.254], [4.346, -4.186, 18.258], [1.452, -4.186, 18.259], [8.692, -6.699, 18.267], [2.899, -1.677, 18.255], [10.142, -4.187, 18.27], [7.242, -4.187, 18.262], [5.793, -1.676, 18.269], [16.859, -13.414, 20.902], [13.487, -12.577, 21.019], [20.256, -14.2, 20.994], [15.872, -10.033, 20.982], [12.532, -9.216, 21.016], [19.242, -10.869, 20.869], [17.792, -16.728, 21.022], [14.411, -15.933, 21.036], [21.163, -17.545, 21.025], [18.365, -14.762, 24.087], [14.985, -13.89, 24.076], [21.727, -15.587, 24.087], [17.384, -11.401, 24.073], [13.969, -10.562, 24.089], [20.743, -12.214, 24.081], [19.306, -18.111, 24.094], [15.933, -17.245, 24.098], [22.696, -18.91, 24.086], [16.871, -13.371, 26.876], [13.49, -12.534, 26.876], [20.251, -14.207, 26.876], [15.905, -10.025, 26.876], [12.525, -9.189, 26.876], [19.285, -10.862, 26.876], [17.836, -16.716, 26.876], [14.456, -15.88, 26.876], [21.216, -17.553, 26.876], [18.319, -14.765, 29.634], [14.939, -13.928, 29.634], [21.699, -15.601, 29.634], [17.353, -11.419, 29.634], [13.973, -10.583, 29.634], [20.734, -12.256, 29.634], [19.285, -18.11, 29.634], [15.905, -17.274, 29.634], [22.665, -18.947, 29.634]]}, "structure_relaxed_by_DFT": {"cell_angstrom": [[2.897, -10.036, 0.0], [10.14, -2.509, 0.0], [0.0, 0.0, 35.135]], "elements": ["Re", "Re", "Re", "Re", "Re", "Re", "Re", "Re", "Re", "Re", "Re", "Re", "Re", "B", "B", "B", "B", "B", "B", "B", "B", "B", "B", "B", "B", "B", "B", "B", "B", "B", "B", "B", "B", "B", "B", "B", "B", "B", "B", "Re", "Re", "Re", "Re", "Re", "Re", "Re", "Re", "Re", "Re", "Re", "Re", "Re", "B", "B", "B", "B", "B", "B", "B", "B", "B", "B", "B", "B", "B", "B", "B", "B", "B", "B", "B", "B", "B", "B", "B", "B", "B", "B", "Re", "Re", "Re", "Re", "Re", "Re", "Re", "Re", "Re", "Re", "Re", "Re", "Re", "B", "B", "B", "B", "B", "B", "B", "B", "B", "B", "B", "B", "B", "B", "B", "B", "B", "B", "B", "B", "B", "B", "B", "B", "B", "B", "Re", "Re", "Re", "Re", "Re", "Re", "Re", "Re", "Re", "Re", "Re", "Re", "Re", "B", "B", "B", "B", "B", "B", "B", "B", "B", "B", "B", "B", "B", "B", "B", "B", "B", "B", "B", "B", "B", "B", "B", "B", "B", "B", "Tl", "Tl", "Tl", "Tl", "Tl", "Tl", "Tl", "Tl", "Tl", "Tl", "Tl", "Tl", "Tl", "Tl", "Tl", "Tl", "Tl", "Tl", "Tl", "Tl", "Tl", "Tl", "Tl", "Tl", "Tl", "Tl", "Tl", "Tl", "Tl", "Tl", "Tl", "Tl", "Tl", "Tl", "Tl", "Tl"], "positions_angstrom": [[10.14, -9.2, 5.5], [7.243, -9.2, 5.5], [4.346, -9.2, 5.5], [8.692, -6.691, 5.5], [5.794, -6.691, 5.5], [2.897, -6.691, 5.5], [7.243, -4.182, 5.5], [4.346, -4.182, 5.5], [1.448, -4.182, 5.5], [5.794, -1.673, 5.5], [2.897, -1.673, 5.5], [10.14, -4.182, 5.5], [11.589, -11.709, 5.5], [8.692, -8.364, 6.897], [5.794, -8.364, 6.897], [2.897, -8.364, 6.897], [7.243, -5.854, 6.897], [4.346, -5.854, 6.897], [11.589, -8.364, 6.897], [5.794, -3.345, 6.897], [2.897, -3.345, 6.897], [10.14, -5.854, 6.897], [7.243, -10.873, 6.897], [1.449, -0.836, 6.897], [8.692, -3.345, 6.897], [10.14, -10.873, 6.897], [10.14, -9.2, 7.626], [7.243, -9.2, 7.626], [4.346, -9.2, 7.626], [8.692, -6.691, 7.626], [5.794, -6.691, 7.626], [2.897, -6.691, 7.626], [7.243, -4.182, 7.626], [4.346, -4.182, 7.626], [1.448, -4.182, 7.626], [5.794, -1.673, 7.626], [2.897, -1.673, 7.626], [10.14, -4.182, 7.626], [11.589, -11.709, 7.626], [8.692, -8.364, 9.138], [5.794, -8.364, 9.138], [2.897, -8.364, 9.138], [7.243, -5.854, 9.138], [4.346, -5.854, 9.138], [11.589, -8.364, 9.138], [5.794, -3.345, 9.138], [2.897, -3.345, 9.138], [10.14, -5.854, 9.138], [7.243, -10.873, 9.138], [1.449, -0.836, 9.138], [8.692, -3.345, 9.138], [10.14, -10.873, 9.138], [10.14, -9.2, 10.646], [7.243, -9.2, 10.646], [4.346, -9.2, 10.646], [8.692, -6.691, 10.646], [5.794, -6.691, 10.646], [2.897, -6.691, 10.646], [7.243, -4.182, 10.646], [4.346, -4.182, 10.646], [1.449, -4.182, 10.646], [5.794, -1.673, 10.646], [2.897, -1.673, 10.646], [10.14, -4.182, 10.646], [11.589, -11.709, 10.646], [8.692, -8.364, 11.371], [5.794, -8.364, 11.371], [2.897, -8.364, 11.371], [7.243, -5.854, 11.371], [4.346, -5.854, 11.371], [11.589, -8.364, 11.371], [5.794, -3.345, 11.371], [2.897, -3.345, 11.371], [10.14, -5.854, 11.371], [7.243, -10.873, 11.371], [1.449, -0.836, 11.371], [8.692, -3.345, 11.371], [10.14, -10.873, 11.371], [10.142, -9.2, 12.869], [7.243, -9.199, 12.869], [4.346, -9.2, 12.87], [8.693, -6.69, 12.87], [5.795, -6.69, 12.87], [2.898, -6.691, 12.87], [7.244, -4.182, 12.87], [4.346, -4.182, 12.87], [1.449, -4.181, 12.87], [5.795, -1.673, 12.869], [2.897, -1.672, 12.87], [10.141, -4.181, 12.87], [11.59, -11.709, 12.87], [8.693, -8.363, 14.376], [5.795, -8.362, 14.378], [2.898, -8.363, 14.38], [7.245, -5.853, 14.38], [4.347, -5.854, 14.38], [11.59, -8.363, 14.379], [5.796, -3.345, 14.379], [2.898, -3.344, 14.38], [10.142, -5.853, 14.38], [7.244, -10.872, 14.376], [1.449, -0.835, 14.38], [8.693, -3.345, 14.381], [10.142, -10.873, 14.378], [10.141, -9.2, 15.068], [7.244, -9.199, 15.066], [4.348, -9.199, 15.07], [8.694, -6.691, 15.069], [5.797, -6.691, 15.07], [2.898, -6.691, 15.07], [7.244, -4.181, 15.071], [4.347, -4.18, 15.07], [1.45, -4.181, 15.07], [5.795, -1.672, 15.067], [2.898, -1.671, 15.069], [10.142, -4.181, 15.072], [11.589, -11.708, 15.07], [8.693, -8.364, 16.581], [5.798, -8.364, 16.583], [2.898, -8.366, 16.587], [7.248, -5.854, 16.585], [4.348, -5.854, 16.585], [11.589, -8.363, 16.584], [5.796, -3.343, 16.585], [2.898, -3.342, 16.585], [10.142, -5.853, 16.587], [7.244, -10.869, 16.58], [1.449, -0.833, 16.587], [8.694, -3.345, 16.589], [10.139, -10.874, 16.583], [8.692, -10.037, 18.255], [5.797, -10.033, 18.258], [2.899, -10.035, 18.255], [7.248, -7.527, 18.254], [4.349, -7.527, 18.248], [11.588, -10.039, 18.248], [5.798, -5.016, 18.247], [2.898, -5.016, 18.246], [10.142, -7.528, 18.247], [4.346, -2.505, 18.252], [1.448, -2.507, 18.257], [8.695, -5.017, 18.248], [7.244, -2.508, 18.264], [7.246, -9.198, 18.208], [4.351, -9.196, 18.208], [11.589, -11.707, 18.211], [5.797, -6.689, 18.206], [2.9, -6.689, 18.201], [10.141, -9.202, 18.204], [4.346, -4.18, 18.205], [1.452, -4.183, 18.21], [8.694, -6.692, 18.206], [2.899, -1.671, 18.209], [10.144, -4.181, 18.208], [7.242, -4.179, 18.206], [5.794, -1.671, 18.21], [16.821, -13.439, 20.904], [13.46, -12.528, 20.956], [20.265, -14.26, 20.957], [15.85, -10.008, 20.895], [12.529, -9.175, 20.886], [19.308, -10.842, 20.844], [17.848, -16.763, 20.915], [14.466, -15.874, 20.954], [21.237, -17.541, 20.934], [18.316, -14.76, 23.821], [14.931, -13.908, 23.829], [21.69, -15.617, 23.84], [17.352, -11.442, 23.796], [13.954, -10.577, 23.818], [20.718, -12.26, 23.806], [19.306, -18.129, 23.814], [15.912, -17.254, 23.808], [22.67, -18.966, 23.824], [16.875, -13.365, 26.525], [13.495, -12.529, 26.525], [20.255, -14.202, 26.525], [15.909, -10.02, 26.525], [12.529, -9.183, 26.525], [19.289, -10.856, 26.525], [17.84, -16.711, 26.525], [14.46, -15.874, 26.525], [21.221, -17.547, 26.525], [18.323, -14.759, 29.284], [14.943, -13.923, 29.284], [21.704, -15.596, 29.284], [17.358, -11.414, 29.284], [13.978, -10.577, 29.284], [20.738, -12.25, 29.284], [19.289, -18.105, 29.284], [15.909, -17.268, 29.284], [22.669, -18.941, 29.284]]}, "work_of_adhesion_is_capped": "The calculated work to part is larger than the metal's own work of cohesion, so the work of adhesion is the latter. The work to part is the interface's, and a margin of under about 0.1 J/m² doesn't settle which would break first.", "run_times": ["search of a film's placings with PET-MAD (192 atoms): 52 s on 16 vCPUs (Intel Xeon).", "r²SCAN+rVV10 relaxation of a slab, 5 runs (36 to 192 atoms): 52 to 678 s each on 16 vCPUs (AMD EPYC, Intel Xeon)."]}